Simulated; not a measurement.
{"material": "amorphous SiO₂/largely crystalline HfO₂ with an oxide layer of 75% Li and 25% Ba", "family": "dipole layers between amorphous silica and largely crystalline hafnia", "design": {"dopant": "Li", "codopant": "Ba", "share": 25}, "added_cations_1e14_per_cm2": {"Ba": 1.81, "Li": 5.44}, "method": "Learned potentials made this structure. NEP89 quenched the two films, and PET-MAD relaxed them, and then, with every mass set to 25 u, melted the middle of the stack at 5000 K, held it at 3200 K for 4.5 ps, cooled it to 1400 K in 9 ps and then to 100 K, and relaxed it. r²SCAN at 500 eV (PAW, Γ point, dipole correction) then relaxed it for up to 12 steps, towards 0.12 eV/Å. Atoms tagged 0 stayed where the potentials put them, and those tagged 2 moved as one body. The undoped stacks' and crystalline oxides' values were calculated beforehand in the DFT code, with the same PAW files. A threshold shift is the vacuum step of a blank, which is the same stack with a layer of HfO₂, less this stack's.", "check_against_measurements": "This method missed its check: for six elements, differences between mean shifts were 0.32 V off, where 0.25 was allowed and predicting no change gives 0.44. That supports a large change's direction, and not its size. The other quantities are unchecked. No measured shift was compared for Ba. No measured shift was compared for Li.", "limits": "There is no silicon channel, gate metal or fixed charge, and the layer was put at the interface by hand. The potentials have no explicit long-range electrostatics. PET-MAD's energies favour large dipoles more than r²SCAN's do, so it probably exaggerates differences between layers. The slab's free faces can set its gap. The melt's height is fixed by an assumed volume for each oxide, which the added thickness mostly repeats.", "note": "This is one small glass. Its step scatters from glass to glass by 0.6 to 1.2 V, depending on the layer, so only the mean of many is a prediction. A state's shares are as the DFT code divides it among the atoms, and another division would give other shares.", "zero_of_the_shifts": "The blank only adds HfO₂ to HfO₂, which should shift nothing, yet its vacuum step lies 0.26 ± 0.05 V from that of the stack with no layer, for an unknown cause. So the zero of these shifts is unsure by about that much, and those from the blank were mostly more negative than the measured ones.", "threshold_shift_of_all_cells_V": {"mean": -1.077, "standard_error": 0.077, "cells": 126, "mean_from_the_stack_with_no_layer": -0.805}, "r2SCAN": {"vacuum_step_hafnia_less_silica_eV": 0.476, "slab_gap_eV": 3.501, "highest_filled_state_shares": {"O": 0.94, "Si": 0.0, "Hf": 0.05, "Li": 0.01, "Ba": 0.0}, "lowest_empty_state_shares": {"O": 0.7, "Si": 0.24, "Hf": 0.01, "Li": 0.03, "Ba": 0.02}, "threshold_shift_V": -1.891, "largest_force_left_eV_per_angstrom": 1.324, "dopants": {"Ba": {"effective_coordination_number": 4.01, "oxygen_bond_angstrom": 2.663, "share_of_its_oxygens_on_Si": 0.57, "share_of_its_oxygens_on_Hf": 0.57}, "Li": {"effective_coordination_number": 3.38, "oxygen_bond_angstrom": 1.973, "share_of_its_oxygens_on_Si": 0.4, "share_of_its_oxygens_on_Hf": 0.8}}, "Si_O_Si_bridges": 44, "oxygens_on_one_Si": 8, "O_O_bonds": 0}, "structure_from_the_learned_potentials": {"cell_angstrom": [10.5, 10.5, 28.0], "elements": "O O O O O Si Si O Si Si Si O Si Si O O O Si O Si Si O O Si Si Si O O O O O Si O O O O O O O O Si O O O Si O O O O O O O O Si O O O Si Si O Si Si Si O Si O Si O O O O O Hf O O O Hf O Hf O O O O O O O Hf O O O Hf Hf O O O O Hf O O O O O O Hf Hf O Hf O Hf O O Hf O O Hf Hf O O Hf O Hf O Hf O Hf O Hf O O Hf O Hf O O Hf O O O O O O O Hf Hf O Li Ba Li O Li O O Li Ba Li O Li", "tags": "1010110000001111001011010011000100110011101000010101110010110100101101102112222212121122122122212121111111122221112221122112111222121212212112111111111111111", "positions_angstrom": [[9.693, 7.753, 10.753], [6.463, 9.793, 5.326], [8.2, 6.164, 12.21], [7.145, 3.904, 5.707], [6.447, 4.111, 12.374], [9.288, 0.917, 9.058], [5.062, 9.721, 6.164], [4.737, 3.018, 6.25], [2.286, 0.317, 6.243], [1.471, 7.931, 7.512], [6.609, 5.971, 8.599], [3.157, 4.156, 7.98], [1.845, 5.134, 11.983], [9.578, 6.21, 11.315], [1.188, 8.206, 9.09], [3.3, 10.495, 16.205], [5.326, 6.929, 8.224], [5.747, 4.28, 6.441], [5.135, 2.387, 10.982], [3.699, 2.698, 7.439], [0.323, 8.851, 10.283], [5.905, 7.367, 16.904], [3.79, 0.089, 5.607], [6.018, 2.481, 12.423], [8.681, 3.822, 6.274], [6.807, 9.943, 8.593], [9.915, 10.203, 9.966], [3.514, 0.266, 10.769], [4.597, 8.189, 6.054], [6.177, 4.528, 7.992], [0.676, 4.201, 8.618], [3.864, 1.755, 10.189], [8.748, 3.639, 7.894], [8.982, 10.395, 5.387], [2.331, 5.239, 10.385], [6.678, 5.692, 10.174], [1.889, 9.407, 6.955], [8.011, 6.479, 7.878], [9.666, 2.318, 9.854], [7.646, 0.923, 8.883], [2.164, 4.082, 9.286], [4.516, 2.015, 8.658], [4.343, 5.08, 16.718], [9.978, 0.842, 7.603], [9.97, 1.032, 5.987], [5.452, 10.163, 7.703], [8.366, 7.775, 5.564], [2.486, 2.625, 10.011], [2.732, 6.909, 7.26], [1.398, 9.274, 11.431], [0.962, 0.732, 5.379], [2.597, 0.228, 13.259], [3.336, 7.596, 16.813], [2.86, 9.805, 11.98], [9.45, 2.54, 5.628], [2.49, 1.681, 7.117], [5.624, 6.67, 12.366], [7.912, 9.303, 5.905], [4.187, 7.028, 13.08], [6.651, 9.263, 9.991], [9.066, 6.73, 6.618], [6.701, 5.594, 11.797], [4.341, 6.862, 6.915], [4.889, 5.607, 6.01], [4.587, 6.672, 16.318], [9.337, 5.275, 5.937], [9.725, 3.818, 9.179], [3.804, 8.528, 12.469], [0.046, 7.358, 6.949], [7.291, 1.533, 12.374], [9.356, 4.995, 10.225], [7.828, 9.237, 7.538], [9.526, 9.532, 21.134], [9.597, 2.656, 14.938], [1.761, 2.102, 18.004], [0.139, 0.782, 20.855], [6.858, 7.781, 22.225], [5.707, 2.532, 22.664], [4.267, 2.53, 21.145], [2.898, 9.523, 22.607], [1.863, 2.493, 14.939], [0.454, 6.032, 22.67], [7.289, 3.262, 16.489], [5.707, 6.035, 22.664], [6.695, 5.22, 18.312], [1.409, 6.281, 18.764], [6.859, 4.282, 22.23], [2.897, 6.026, 22.618], [1.748, 9.808, 18.474], [0.14, 4.28, 20.858], [9.524, 2.532, 21.137], [2.63, 7.988, 18.636], [2.861, 0.78, 20.66], [5.387, 4.28, 20.849], [2.898, 2.522, 22.623], [1.586, 3.669, 12.441], [9.525, 6.032, 21.133], [4.053, 2.884, 18.939], [0.455, 2.529, 22.674], [6.743, 9.092, 18.78], [5.485, 0.911, 17.761], [1.602, 4.612, 16.827], [9.203, 9.542, 14.319], [3.493, 0.813, 18.072], [10.482, 6.292, 17.359], [4.5, 6.935, 14.663], [9.461, 9.389, 16.186], [5.388, 7.778, 20.839], [4.27, 6.028, 21.144], [2.864, 7.768, 20.659], [8.146, 2.535, 22.602], [7.348, 7.217, 18.413], [9.389, 9.852, 18.979], [8.7, 7.535, 16.992], [1.607, 7.777, 22.244], [1.605, 4.277, 22.25], [8.115, 4.282, 20.645], [9.633, 2.42, 18.947], [3.483, 1.393, 14.784], [8.114, 0.786, 20.645], [6.855, 0.782, 22.228], [9.184, 5.976, 18.983], [0.334, 0.695, 18.609], [8.146, 9.532, 22.595], [2.824, 4.622, 18.497], [6.945, 2.544, 18.929], [7.339, 0.458, 18.593], [2.862, 4.269, 20.666], [0.456, 9.529, 22.672], [4.272, 9.528, 21.136], [7.951, 0.141, 16.737], [1.607, 0.778, 22.246], [4.981, 2.107, 13.6], [0.143, 7.782, 20.85], [8.288, 4.021, 18.446], [5.707, 9.532, 22.658], [8.147, 6.036, 22.597], [0.048, 0.674, 16.623], [8.117, 7.78, 20.643], [3.943, 6.14, 19.072], [9.606, 4.496, 16.864], [5.385, 0.782, 20.843], [0.483, 2.829, 16.331], [5.609, 3.227, 17.488], [0.442, 6.003, 12.125], [8.491, 4.067, 15.383], [0.094, 1.697, 12.905], [6.361, 2.494, 9.221], [4.138, 2.533, 16.291], [3.07, 4.107, 15.605], [3.003, 5.984, 12.773], [4.094, 9.459, 18.996], [8.073, 1.686, 15.656], [7.374, 9.436, 12.41], [2.227, 8.909, 15.932], [0.628, 8.018, 16.498], [5.366, 9.185, 17.515]]}, "structure_after_r2SCAN": {"cell_angstrom": [10.5, 10.5, 28.0], "elements": "O O O O O Si Si O Si Si Si O Si Si O O O Si O Si Si O O Si Si Si O O O O O Si O O O O O O O O Si O O O Si O O O O O O O O Si O O O Si Si O Si Si Si O Si O Si O O O O O Hf O O O Hf O Hf O O O O O O O Hf O O O Hf Hf O O O O Hf O O O O O O Hf Hf O Hf O Hf O O Hf O O Hf Hf O O Hf O Hf O Hf O Hf O Hf O O Hf O Hf O O Hf O O O O O O O Hf Hf O Li Ba Li O Li O O Li Ba Li O Li", "tags": "1010110000001111001011010011000100110011101000010101110010110100101101102112222212121122122122212121111111122221112221122112111222121212212112111111111111111", "positions_angstrom": [[9.878, 7.631, 10.809], [6.463, 9.793, 5.326], [8.224, 6.206, 12.225], [7.145, 3.904, 5.707], [6.164, 4.496, 12.468], [9.258, 0.884, 9.043], [5.062, 9.721, 6.164], [4.737, 3.018, 6.25], [2.286, 0.317, 6.243], [1.471, 7.931, 7.512], [6.609, 5.971, 8.599], [3.157, 4.156, 7.98], [2.075, 5.21, 11.933], [9.632, 6.121, 11.365], [1.198, 8.221, 9.079], [2.7, 11.878, 15.822], [5.326, 6.929, 8.224], [5.747, 4.28, 6.441], [5.019, 2.803, 10.855], [3.699, 2.698, 7.439], [0.312, 8.859, 10.27], [5.415, 8.766, 16.52], [3.79, 0.089, 5.607], [5.892, 2.862, 12.286], [8.681, 3.822, 6.274], [6.807, 9.943, 8.593], [9.794, 10.096, 9.873], [3.518, 0.508, 10.781], [4.597, 8.189, 6.054], [6.177, 4.528, 7.992], [0.676, 4.201, 8.618], [3.815, 1.962, 10.174], [8.748, 3.639, 7.894], [8.982, 10.395, 5.387], [2.361, 5.346, 10.306], [6.718, 5.77, 10.167], [1.889, 9.407, 6.955], [8.011, 6.479, 7.878], [9.683, 2.278, 9.831], [7.628, 0.943, 8.822], [2.156, 4.154, 9.253], [4.516, 2.015, 8.658], [3.865, 6.269, 16.426], [9.978, 0.842, 7.603], [9.97, 1.032, 5.987], [5.452, 10.163, 7.703], [8.366, 7.775, 5.564], [2.381, 2.688, 9.928], [2.732, 6.909, 7.26], [1.336, 9.476, 11.351], [0.962, 0.732, 5.379], [2.354, 0.579, 13.188], [2.868, 8.797, 16.168], [2.71, 10.145, 11.945], [9.45, 2.54, 5.628], [2.49, 1.681, 7.117], [5.626, 7.056, 12.194], [7.912, 9.303, 5.905], [4.181, 7.462, 12.873], [6.634, 9.354, 10.028], [9.066, 6.73, 6.618], [6.659, 5.866, 11.785], [4.341, 6.862, 6.915], [4.889, 5.607, 6.01], [4.194, 7.858, 16.029], [9.337, 5.275, 5.937], [9.73, 3.784, 9.177], [3.743, 8.9, 12.24], [0.046, 7.358, 6.949], [7.27, 2.093, 12.007], [9.34, 4.909, 10.272], [7.828, 9.237, 7.538], [9.008, 10.93, 20.546], [9.065, 3.94, 14.439], [1.26, 3.503, 17.516], [-0.38, 2.18, 20.266], [6.339, 9.18, 21.637], [5.188, 3.93, 22.076], [3.748, 3.928, 20.557], [2.38, 10.921, 22.019], [1.33, 3.614, 14.6], [-0.064, 7.43, 22.082], [6.774, 4.76, 15.958], [5.188, 7.433, 22.076], [6.251, 6.77, 17.917], [0.915, 7.572, 18.272], [6.34, 5.68, 21.642], [2.378, 7.425, 22.03], [1.212, 11.243, 18.143], [-0.379, 5.678, 20.27], [9.005, 3.93, 20.549], [2.018, 9.346, 17.983], [2.343, 2.178, 20.071], [4.868, 5.678, 20.26], [2.379, 3.92, 22.035], [2.416, 3.705, 12.404], [9.006, 7.43, 20.545], [3.535, 4.196, 18.331], [-0.064, 3.927, 22.086], [6.219, 10.541, 18.287], [4.92, 2.27, 17.15], [1.121, 5.974, 16.258], [9.052, 10.684, 13.954], [2.928, 2.099, 17.69], [10.021, 7.615, 16.86], [4.477, 7.662, 14.408], [9.051, 10.741, 15.884], [4.87, 9.176, 20.251], [3.751, 7.426, 20.556], [2.346, 9.166, 20.07], [7.627, 3.934, 22.014], [6.926, 8.663, 17.95], [8.858, 11.256, 18.33], [8.268, 8.898, 16.448], [1.088, 9.175, 21.656], [1.086, 5.675, 21.662], [7.596, 5.68, 20.057], [9.117, 3.86, 18.349], [3.018, 2.519, 14.213], [7.596, 2.184, 20.057], [6.337, 2.181, 21.64], [8.741, 7.369, 18.428], [-0.159, 2.143, 18.106], [7.627, 10.931, 22.007], [2.328, 5.988, 17.96], [6.419, 3.911, 18.321], [6.845, 1.849, 18.017], [2.343, 5.668, 20.078], [-0.063, 10.928, 22.083], [3.753, 10.926, 20.548], [7.444, 1.481, 16.138], [1.088, 2.176, 21.658], [4.928, 2.185, 13.374], [-0.376, 9.181, 20.262], [7.7, 5.437, 17.832], [5.188, 10.93, 22.07], [7.628, 7.434, 22.009], [-0.444, 2.047, 16.123], [7.598, 9.178, 20.054], [3.404, 7.577, 18.489], [9.088, 5.906, 16.265], [4.866, 2.18, 20.255], [-0.045, 4.197, 15.849], [5.036, 4.387, 16.832], [0.472, 5.666, 12.158], [8.03, 5.433, 14.781], [-0.468, 2.348, 12.878], [6.374, 2.498, 9.317], [3.896, 3.931, 15.242], [2.621, 5.344, 15.076], [3.022, 6.348, 12.655], [3.566, 10.757, 18.397], [7.502, 3.103, 15.184], [6.948, 10.083, 12.551], [1.894, 10.207, 15.17], [0.336, 9.449, 16.354], [4.855, 10.565, 17.005]]}, "run_times": ["melt and quench of 2 cells with the learned potential PET-MAD, 64 runs (157 atoms): 1,957 to 4,808 s each on 4 vCPUs (AMD EPYC, Intel Xeon).", "r²SCAN relaxation, 126 runs (157 atoms): 85 to 944 s each on 16 vCPUs (AMD EPYC, Intel Xeon).", "HSE06 single point, 4 runs (157 atoms): 383 to 562 s each on 16 vCPUs (AMD EPYC)."]}